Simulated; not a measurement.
{"formula": "C10H28ClN5O11S", "space_group": "C2", "property": "refractive index and optical absorption", "method": {"name": "r²SCAN+rVV10 by independent particles, moved to HSE06's gap, without excitons, local fields, phonons or spin–orbit coupling", "program": "dft", "known_error": "In our tests on three crystals of molecules or rare-gas atoms the refractive index was 6 to 9% too high, partly because their relaxed cells are denser than the measured ones."}, "notes": ["The nitrate ion also absorbs light near 4.1 eV, by an excitation within the ion, which a band gap leaves out (in water at 303 nm: Holliman et al., 2017, Sci. Rep. 7, 11105).", "The onsets rest on HSE06's gap, which is too narrow in such crystals, and leave out excitons, which lower a real edge and so take back much of that error, or reverse it. In our two tests, that gap lay 0.3 and 0.4 eV above the measured edge of absorption.", "Coordinates of k are in the reciprocal axes of the conventional cell.", "The remaining notes are on the crystal's structure and ground state.", "In a crystal of molecules, the gap in r²SCAN+rVV10 was typically 35 to 45% narrower than by G₀W₀ in our tests."], "caution": "Some of these results are doubtful; see the notes after them.", "values": {"refractive_index_at_long_wavelengths": 1.58, "electronic_permittivity": 2.5, "refractive_index_at_589_nm": 1.59, "refractive_index_at_589_nm_by_polarisation": {"at 4° from c": 1.54, "along b": 1.62, "nearly perpendicular to the bc plane": 1.63}, "birefringence_at_long_wavelengths": 0.089, "birefringence_at_589_nm": 0.095, "abbe_number": 66, "onset_of_direct_absorption_at_1_per_μm_eV": 5.96, "onset_above_band_gap_eV": 0.43, "onset_of_direct_absorption_at_10_per_μm_eV": 7.02, "direct_absorption_at_589_nm_per_μm": 0, "efficiency_of_an_ideal_solar_cell_0.5_μm_thick_by_direct_absorption_percent": 0.0}, "structure": {"cell": {"a": 13.245, "b": 9.379, "c": 8.951, "beta": 122.35}, "sites": [["C", "4c", 0.1471, 0, 0.8166], ["C", "4c", 0.1866, 0.2898, 0.4729], ["C", "4c", 0.1817, 0.2458, 0.7437], ["C", "4c", 0.2036, 0.144, 0.8913], ["C", "4c", 0.2146, 0.1836, 0.6179], ["H", "4c", 0.0003, 0.9052, 0.6582], ["H", "4c", 0.0871, 0.2742, 0.6698], ["H", "4c", 0.0978, 0.3361, 0.4159], ["H", "4c", 0.1163, 0.7045, 0.982], ["H", "4c", 0.1358, 0.5302, 0.0074], ["H", "4c", 0.1459, 0.6113, 0.85], ["H", "4c", 0.1314, 0.1359, 0.2735], ["H", "4c", 0.1639, 0.1894, 0.9604], ["H", "4c", 0.1599, 0.2905, 0.2217], ["H", "4c", 0.1623, 0.0866, 0.5571], ["H", "4c", 0.1905, 0.6552, 0.312], ["H", "4c", 0.2315, 0.3439, 0.8037], ["H", "4c", 0.2516, 0.3764, 0.5229], ["H", "4c", 0.2266, 0.6836, 0.636], ["O", "2a", 0, 0.7941, 0], ["O", "4c", 0.0304, 0.0064, 0.7099], ["O", "4c", 0.0475, 0.7626, 0.4144], ["O", "4c", 0.0967, 0.9939, 0.0868], ["O", "4c", 0.1, 0.582, 0.6325], ["O", "4c", 0.2059, 0.8914, 0.8478], ["N", "2a", 0, 0.9289, 0], ["N", "4c", 0.1667, 0.6217, 0.9794], ["N", "4c", 0.1895, 0.2204, 0.3261], ["S", "2b", 0, 0.6719, 0.5], ["Cl", "2a", 0, 0.3936, 0]], "relaxed_in": "r²SCAN+rVV10", "starting_structure": "a measured one from the Crystallography Open Database"}, "ground_state": {"method": "r²SCAN+rVV10", "program": "dft", "energy_above_hull_meV_per_atom": 177, "magnetic_order": "none"}, "notes_on_the_results": {"notes": ["Every transition is moved up by 1.51 eV, which makes the least direct gap 5.54 eV, as in HSE06. That is also its band gap, to within 0.02 eV.", "The transition across r²SCAN+rVV10's least direct gap, at the zone-boundary point k = (1, 0, −0.5), is forbidden or nearly so: its Kane energy 2|p|²/m is under 0.01 eV. The first transition at that point whose mean Kane energy is 1 eV or more lies 1.54 eV higher.", "Direct absorption that is under 1 per μm, but can still matter in a thick piece, begins at the least direct gap of 5.54 eV.", "Some polarisation reaches 1 per μm at 5.92 eV, but from 6.41 to 6.61 eV none does, and only at 7.06 eV do they all. The first polarisation lies nearly perpendicular to the bc plane and the last along c, 84° apart. In between, the strongest absorption falls back to 0.00 per μm, at 6.28 eV.", "Up to 13 eV, the mean ε₂, smoothed by 0.1 eV, has peaks of 2.9 at 7.1 eV, 1.9 at 8.7 eV and 2.4 at 11.9 eV.", "A weaker band lies below the main absorption, and the onset at 1 per μm may be either's.", "The remaining notes are on the crystal's structure and ground state.", "Its volume ends 6% smaller than in the measured structure from which it began. The calculation leaves out thermal and zero-point expansion."]}, "run_times": {"this_property": ["HSE06 single point with band energies (56 atoms, 12 k-points, bands at 3 k-points): 31 s on 16 vCPUs (AMD EPYC).", "r²SCAN+rVV10 single point with independent-particle optics (56 atoms, 36 k-points, 209 bands, k·p interpolation between the k-points): 51 s on 16 vCPUs (Intel Xeon).", "r²SCAN+rVV10 single point with independent-particle optics (56 atoms, 36 k-points, 1 k-point for the optics, 81 empty bands): 30 s on 16 vCPUs (AMD EPYC).", "Together these used 30 vCPU-minutes."]}}